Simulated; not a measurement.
{"formula": "TlHg2UF6", "space_group": "Fm-3m", "property": "electric field gradients and quadrupole couplings", "method": {"name": "r²SCAN+U (U = 1 eV on uranium)", "program": "dft", "known_error": "In our tests on 74 crystals, none a known magnet or with a U, 83 quadrupole couplings lay typically 10% from the measured ones, but small ones can be far off, and in four salts with nearly degenerate d orbitals Fe's Mössbauer splittings were mostly 1.6 to 3 times too large."}, "notes": ["The gradients are for atoms at rest. Vzz is the tensor's principal value of largest size.", "Spin–orbit coupling is left out, which can move the gradients at and beside Tl, Hg and U. In our tests it moved some heavy elements' by next to nothing, and Bi's in Bi₂Se₃ by over half.", "The gradients are those of the magnetic state, whose order, uneven filling of the orbitals or slight distortion can give a site a gradient or an asymmetry that the structure's symmetry forbids. Where it makes a site's atoms differ, the largest is given.", "The remaining notes are on the crystal's structure and ground state.", "The ground state's moments on uranium are the spins alone, without the orbital moments that spin–orbit coupling brings. The real moments on uranium, and their order, may be quite different, or they may vanish.", "In our tests on UO₂, CeO₂ and CeF₃, the gap in r²SCAN+U was about 1 to 3 eV too narrow (against the measured gaps in Chen and Kaltsoyannis, J. Phys. Chem. C 126, 11426, 2022; Lukens et al., Chemical Science, 2023; and Itoh et al., Journal of Luminescence, 2009).", "With spin–orbit coupling a gap in r²SCAN+U is usually too narrow, so it needn't be nearer the real one than the gap without.", "r²SCAN+U can choose the wrong magnetic order, or give one to a crystal that really has none."], "caution": "The crystal's structure or ground state is in some doubt; see the notes after the results.", "structure": {"cell": {"a": 9.83}, "sites": [["Tl", "4a", 0, 0, 0], ["Hg", "8c", 0.25, 0.25, 0.25], ["U", "4b", 0.5, 0.5, 0.5], ["F", "24e", 0.288, 0, 0]], "relaxed_in": "r²SCAN+U (U = 1 eV on uranium)", "starting_structure": "a calculated one from the Alexandria database"}, "values": {"sites": {"Tl": {"Vzz_1e21_V_per_m2": 0.0}, "Hg": {"Vzz_1e21_V_per_m2": 0.0}, "U": {"Vzz_1e21_V_per_m2": 0.0}, "F": {"Vzz_1e21_V_per_m2": 4.75, "asymmetry": 0.0, "Vzz_axis": "along ⟨100⟩ (towards a neighbouring U)"}}}, "ground_state": {"method": "r²SCAN+U", "program": "dft", "energy_above_hull_meV_per_atom": 86, "magnetic_order": "ferromagnetic", "kind_of_order_is_decided_in_this_method": false}, "notes_on_the_results": {"notes": ["Among the atoms of F, Vzz lies along 3 different directions.", "By Löwdin's projections, F's p orbital along the axis of Vzz holds 1.76 electrons, and the two across it 1.86 each on average. These counts move charge from anions to cations, so they compare only between sites with like neighbours, and to about 0.03 electron. In our tests an imbalance of under 0.2 electron followed the gradient poorly.", "The remaining notes are on the crystal's structure and ground state.", "The magnetic order is undecided, since the lowest states are too close to rank with confidence.", "The gap depends on the order: in r²SCAN+U and on the same k-points, another state, with opposed spins and no net moment, has a gap that is 0.06 eV wider.", "The electrons with a U may settle in several states, and this is the lowest that a search found in this cell."]}, "run_times": {"this_property": ["r²SCAN+U single point with electric field gradients (10 atoms, 6×6×6 k-mesh, spin-polarised): 26 s on 4 vCPUs (Intel Xeon).", "r²SCAN+U single point (10 atoms, 6×6×6 k-mesh, spin-polarised): 52 s on 4 vCPUs (Intel Xeon).", "Together these used 5.2 vCPU-minutes."]}}